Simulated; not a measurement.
{"formula": "AlTaO4", "space_group": "I4_1md", "property": "infrared spectrum", "method": {"name": "r²SCAN, from the harmonic vibrations at Γ and the Born charges", "program": "dft", "known_error": "In our tests of r²SCAN on 200 measured infrared and Raman lines of 41 crystals, half of the frequencies were within 1.6% and nine in ten within 7%, soft ones worst, but no intensity was compared with a measurement."}, "notes": ["By symmetry, the optical modes are 6B1 + 2B2, seen in Raman spectra alone; 5A1 + 9E, seen in both Raman and infrared spectra; and 2A2, seen in neither.", "Only a few kinds of bond are examined in naming a mode's motion, so it may also stretch others.", "The lines are at their harmonic, transverse frequencies. Stability away from Γ wasn't calculated. Intensities are areas, averaged over directions and for a mole of the formula as it's written. A relative one has the largest as 100, and is null where symmetry forbids the line. Brackets give the direction of the field that is absorbed. Only the main shares of the kinetic energy are given.", "The values leave out spin–orbit coupling.", "The remaining notes are on the crystal's structure and ground state.", "In a wide-gap oxide of Ti, V, Nb, Ta, Mo or W, the gap in r²SCAN is typically 0 to 15% below the measured edge of absorption, by our tests."], "caution": "Some of these results are doubtful; see the notes after them.", "structure": {"cell": {"a": 6.468, "c": 5.914}, "sites": [["Al", "4a", 0, 0, 0], ["Ta", "4a", 0, 0, 0.4895], ["O", "8b", 0, 0.1941, 0.7623], ["O", "8b", 0, 0.1997, 0.2486]], "relaxed_in": "r²SCAN", "starting_structure": "a calculated one from the Alexandria database"}, "values": {"infrared_active_lines": 14, "strongest_line_cm-1": 340, "its_intensity_km_per_mol": 1490, "total_intensity_km_per_mol": 7586, "highest_polar_longitudinal_frequency_cm-1": 857, "lines": [{"frequency_cm-1": 107, "symmetry": "E (⊥ c)", "relative_intensity": 21, "raman_active": true, "kinetic_energy": "Ta 58%, O 28%"}, {"frequency_cm-1": 152, "symmetry": "B1", "relative_intensity": null, "raman_active": true, "kinetic_energy": "Ta 87%"}, {"frequency_cm-1": 161, "symmetry": "B2", "relative_intensity": null, "raman_active": true, "kinetic_energy": "O 100%"}, {"frequency_cm-1": 210, "symmetry": "E (⊥ c)", "relative_intensity": 66, "raman_active": true, "kinetic_energy": "Ta 49%, O 44%"}, {"frequency_cm-1": 259, "symmetry": "E (⊥ c)", "relative_intensity": 36, "raman_active": true, "kinetic_energy": "O 79%"}, {"frequency_cm-1": 312, "symmetry": "A2", "relative_intensity": null, "raman_active": false, "kinetic_energy": "O 100%"}, {"frequency_cm-1": 327, "symmetry": "B2", "relative_intensity": null, "raman_active": true, "kinetic_energy": "O 100%"}, {"frequency_cm-1": 340, "symmetry": "A1 (∥ c)", "relative_intensity": 100, "raman_active": true, "kinetic_energy": "O 77%, Ta 23%", "motion": "stretches Ta–O and Al–O"}, {"frequency_cm-1": 352, "symmetry": "E (⊥ c)", "relative_intensity": 82, "raman_active": true, "kinetic_energy": "Al 71%, O 28%", "motion": "stretches Al–O"}, {"frequency_cm-1": 366, "symmetry": "E (⊥ c)", "relative_intensity": 18, "raman_active": true, "kinetic_energy": "Al 65%, O 21%", "motion": "stretches Al–O"}, {"frequency_cm-1": 413, "symmetry": "E (⊥ c)", "relative_intensity": 0, "raman_active": true, "kinetic_energy": "O 95%", "motion": "stretches Al–O"}, {"frequency_cm-1": 423, "symmetry": "A1 (∥ c)", "relative_intensity": 8, "raman_active": true, "kinetic_energy": "O 97%", "motion": "stretches Al–O and Ta–O"}, {"frequency_cm-1": 461, "symmetry": "B1", "relative_intensity": null, "raman_active": true, "kinetic_energy": "Al 65%, O 25%"}, {"frequency_cm-1": 469, "symmetry": "A2", "relative_intensity": null, "raman_active": false, "kinetic_energy": "O 100%"}, {"frequency_cm-1": 486, "symmetry": "A1 (∥ c)", "relative_intensity": 48, "raman_active": true, "kinetic_energy": "Al 88%", "motion": "stretches Al–O"}, {"frequency_cm-1": 502, "symmetry": "B1", "relative_intensity": null, "raman_active": true, "kinetic_energy": "O 85%", "motion": "stretches Al–O"}, {"frequency_cm-1": 532, "symmetry": "E (⊥ c)", "relative_intensity": 63, "raman_active": true, "kinetic_energy": "O 94%", "motion": "stretches Ta–O"}, {"frequency_cm-1": 555, "symmetry": "E (⊥ c)", "relative_intensity": 25, "raman_active": true, "kinetic_energy": "O 97%", "motion": "stretches Al–O"}, {"frequency_cm-1": 590, "symmetry": "B1", "relative_intensity": null, "raman_active": true, "kinetic_energy": "O 89%", "motion": "stretches Al–O and Ta–O"}, {"frequency_cm-1": 671, "symmetry": "B1", "relative_intensity": null, "raman_active": true, "kinetic_energy": "O 98%", "motion": "stretches Ta–O and Al–O"}, {"frequency_cm-1": 675, "symmetry": "E (⊥ c)", "relative_intensity": 32, "raman_active": true, "kinetic_energy": "O 90%", "motion": "stretches Ta–O"}, {"frequency_cm-1": 684, "symmetry": "A1 (∥ c)", "relative_intensity": 4, "raman_active": true, "kinetic_energy": "O 99%", "motion": "stretches Ta–O"}, {"frequency_cm-1": 809, "symmetry": "A1 (∥ c)", "relative_intensity": 6, "raman_active": true, "kinetic_energy": "O 99%", "motion": "stretches Ta–O and Al–O"}, {"frequency_cm-1": 891, "symmetry": "B1", "relative_intensity": null, "raman_active": true, "kinetic_energy": "O 100%", "motion": "stretches Ta–O"}]}, "ground_state": {"method": "r²SCAN", "program": "dft", "energy_above_hull_meV_per_atom": 42, "magnetic_order": "none"}, "notes_on_the_results": {"notes": ["The second strongest line, at 352 cm⁻¹, is 82% as strong as the strongest, so a small error could make them change places.", "The Born charges, as means over directions and each element's atoms, are 3.46 for Al, 6.55 for Ta and −2.50 for O. A line's dipole needn't follow from the mean Born charges, since their principal values run from 2.59 to 4.00 for Al and from −4.59 to −1.32 for O.", "The remaining notes are on the crystal's structure and ground state.", "The crystal lies 42 meV per atom above another structure of this formula, a measured one (COD 9004254) in space group Pbcn."]}, "run_times": {"this_property": ["r²SCAN DFPT Γ-point phonons, permittivity and Born charges with their ground state (12 atoms, 72 k-points, further k-points of its own for the field's response): 22 s on 16 vCPUs (AMD EPYC)."]}}